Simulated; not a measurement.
{"formula": "WSeS", "space_group": "P-3m1", "property": "Seebeck coefficient against doping and temperature", "of": {"carriers": "holes"}, "method": {"name": "Boltzmann equation at a constant relaxation time, on r²SCAN's bands with spin–orbit coupling and without rVV10", "program": "Our DFT code and BoltzTraP2 26.3.1", "known_error": "In our tests on 18 doped crystals with gaps under 1 eV in r²SCAN, it missed 76 measured coefficients by 24 μV/K in the median, and nine in ten by under 100. Our checks add no k-points between the lines that a note describes, so a value can occasionally be off by several times what they show, above all where many bands cross near an edge, as in a supercell."}, "notes": ["Each mass is that of one parabolic band with as many holes and the same conductivity or Seebeck coefficient. Those are of the holes alone, and count the undoped crystal's own among them.", "While one sign of carrier conducts, the coefficient depends on how the relaxation time changes with energy, and not on its length. The second set of values has scattering in proportion to the density of states, which in doped crystals missed measurements by more, nearly always falling short, and sometimes had the wrong sign.", "Doping only moves the Fermi level in the static crystal's bands, which is crude at 10²¹ per cm³. Phonon drag and polarons are left out, and whether the crystal can be so doped or so heated isn't calculated."], "caution": "Some of these results are doubtful; see the notes after them.", "structure": {"cell": {"a": 3.234, "c": 12.83}, "sites": [["W", "2d", "1/3", "2/3", 0.2402], ["Se", "2d", "1/3", "2/3", 0.6274], ["S", "2d", "1/3", "2/3", 0.879]], "relaxed_in": "r²SCAN+rVV10", "starting_structure": "a calculated one from the Materials Project"}, "values": {"net_doping_per_cm3": [1e+18, 1e+19, 1e+20, 1e+21], "seebeck_coefficient_microvolt_per_K": {"300 K": [464, 270, 103, 35], "600 K": [551, 354, 168, 61], "900 K": [366, 402, 214, 87]}, "seebeck_coefficient_with_scattering_by_density_of_states_microvolt_per_K": {"300 K": [414, 221, 70, -11], "600 K": [509, 313, 138, 2], "900 K": [495, 365, 179, 18]}, "seebeck_coefficient_by_axis_microvolt_per_K": {"a": {"300 K": [470, 276, 111, 35], "600 K": [561, 364, 176, 60], "900 K": [409, 411, 221, 84]}, "c": {"300 K": [440, 244, 54, 10], "600 K": [491, 293, 90, 157], "900 K": [60, 314, 123, 215]}}, "conductivity_over_relaxation_time_1e18_per_ohm_m_s": {"300 K": [0.035, 0.35, 3.2, 27], "600 K": [0.032, 0.32, 3.0, 27], "900 K": [0.041, 0.3, 2.9, 27]}, "conductivity_over_relaxation_time_by_axis_1e18_per_ohm_m_s": {"a": {"300 K": [0.043, 0.43, 4.2, 40], "600 K": [0.042, 0.42, 4.1, 40], "900 K": [0.055, 0.41, 4.1, 39]}, "c": {"300 K": [0.02, 0.19, 1.4, 0.43], "600 K": [0.013, 0.13, 0.92, 0.84], "900 K": [0.015, 0.086, 0.66, 1.6]}}, "undoped_seebeck_coefficient_microvolt_per_K": {"600 K": -210, "900 K": -152}, "undoped_seebeck_coefficient_with_scattering_by_density_of_states_microvolt_per_K": {"600 K": 401, "900 K": 320}, "undoped_seebeck_coefficient_by_axis_microvolt_per_K": {"a": {"600 K": -105, "900 K": -78}, "c": {"600 K": -562, "900 K": -467}}, "undoped_conductivity_over_relaxation_time_1e18_per_ohm_m_s": {"600 K": 0.00078, "900 K": 0.03}, "undoped_conductivity_over_relaxation_time_by_axis_1e18_per_ohm_m_s": {"a": {"600 K": 0.0009, "900 K": 0.036}, "c": {"600 K": 0.00054, "900 K": 0.017}}, "undoped_carriers_of_each_sign_per_cm3": {"600 K": 1e+16, "900 K": 4.4e+17}, "fermi_level_below_the_valence_band_top_eV": {"300 K": [-0.07, -0.01, 0.09, 0.45], "600 K": [-0.21, -0.08, 0.06, 0.43], "900 K": [-0.35, -0.18, 0.03, 0.41]}, "conductivity_mass_in_electron_masses": {"300 K": [0.8, 0.81, 0.87, 1.0], "600 K": [0.88, 0.88, 0.93, 1.0], "900 K": [0.93, 0.94, 0.96, 1.1]}, "seebeck_mass_in_electron_masses": {"300 K": [0.8, 0.8, 0.8, 1.2], "600 K": [0.78, 0.78, 0.77, 1.0], "900 K": [0.78, 0.78, 0.78, 1.0]}, "highest_power_factor_over_relaxation_time_1e10_W_per_m_K2_s": {"300 K": 3.6, "600 K": 10, "900 K": 20}, "doping_at_that_power_factor_per_cm3": {"300 K": 6e+19, "600 K": 1e+21, "900 K": 1e+21}, "seebeck_coefficient_at_that_power_factor_microvolt_per_K": {"300 K": 139, "600 K": 61, "900 K": 87}, "with_a_coefficient_of_at_least_100_microvolt_per_K": {"highest_power_factor_over_relaxation_time_1e10_W_per_m_K2_s": {"600 K": 8.6, "900 K": 16}, "doping_at_that_power_factor_per_cm3": {"600 K": 1e+20, "900 K": 6e+20}, "seebeck_coefficient_at_that_power_factor_microvolt_per_K": {"600 K": 153, "900 K": 101}}, "gap_of_these_bands_eV": 0.95}, "ground_state": {"method": "r²SCAN+rVV10", "program": "our DFT code", "energy_above_hull_meV_per_atom": 11, "magnetic_order": "none"}, "notes_on_the_results": {"notes": ["The undoped crystal's own electrons and holes change the coefficient by 10 μV/K or more up to 10¹⁸ per cm³ at 900 K, and the second set's often at heavier doping and lower temperature too. Those values hang on the gap, and on giving electrons and holes the same relaxation time. r²SCAN usually makes a gap too narrow. HSE06 gives these bands a gap of 1.33 eV.", "The bands have a gap of 0.95 eV, against a gap of 1.00 eV without spin–orbit coupling.", "The sums count the calculated bands' states within 1.2 eV of the band edges, with BoltzTraP2's limit on the Fermi function's argument (fd._FD_XMAX) set to 60. For the second set, our script finds the mean squared velocity at each energy in bins of 0.005 meV, on up to eight randomly shifted k-meshes.", "BoltzTraP2 interpolated the bands from 431 k-points that symmetry leaves distinct, and misses further points near the edges by about 1 meV. The crystal's lattice planes lie up to 12.8 Å apart, so each k-point near a band edge was put on a line of 12 across the zone, at right angles to those planes. As a check, the sums were repeated with lines of half as many, and with a Fourier series that is smoother from one line to the next, each time with other random shifts. That changes the given tables of Seebeck coefficients and conductivities by 1% or less, with a coefficient's size taken as at least 86 μV/K and at most 500.", "The undoped values hang on the gap, and the coefficient above all on the assumption that electrons and holes have the same relaxation time. At 600 and 900 K the two sets disagree even in its sign, so the bands alone don't settle it. At 600 K they hold only for a perfect crystal, since a real one's defects can outnumber so few carriers. At 300 K so few carriers cross the gap that they aren't given.", "The values without an axis are for grains of all orientations side by side. It can conduct under 5% as well along c as it does at best, so the coefficient there is of little use, and a few carriers of the other sign can set it.", "The highest power factor is sought among the dopings of 10¹⁷ to 10²¹ per cm³ that give the coefficient the carriers' own sign, and leave the Fermi level within 0.5 eV of the gap. At 600 and 900 K it is still rising at one of those limits. At 600 and 900 K its coefficient is under 100 μV/K in size, so the carriers' own conduction of heat would leave a poor thermoelectric.", "The remaining notes are on the crystal's structure and ground state.", "Only estimates put some other structures of this formula higher, so one may still be lower. They rest on stored DFT results in VASP's r²SCAN+rVV10, shifted by a fit to the scale of our DFT code's r²SCAN+rVV10. Only the shift depends on structures that a learned potential relaxed.", "At its size, the gap in r²SCAN+rVV10 is typically 20 to 40% too narrow, by our tests, and can be under half the real one."]}, "run_times": {"this_property": ["Our DFT code, r²SCAN single point, 2 runs (6 atoms): 6 s (98 k-points) and 8 s (432 k-points) on 4 vCPUs (AMD EPYC).", "Our DFT code, r²SCAN single point with band energies, 3 runs (6 atoms, 98 k-points): from 6 s (bands at 11 k-points) to 11 s (bands at 96 k-points) on 4 vCPUs (AMD EPYC), summing to 25 s.", "Our DFT code, r²SCAN+SOC single point with band energies, 2 runs (6 atoms, 98 k-points): 9 s (bands at 50 k-points) and 15 s (bands at 146 k-points) on 16 vCPUs (AMD EPYC).", "Our DFT code, r²SCAN+SOC single point with band energies, 2 runs (6 atoms, 98 k-points): 87 s (bands at 141 k-points) and 1.7 min (bands at 140 k-points) on 4 vCPUs (Intel Xeon).", "BoltzTraP2, band interpolation and Boltzmann transport, 3 runs (6 atoms, 6 bands): from 13 s (224 irreducible k-points) to 18 s (431 irreducible k-points) on 4 vCPUs (Intel Xeon), summing to 47 s.", "Together these used 25 vCPU-minutes."]}}